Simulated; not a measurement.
{"formula": "K2TbTmO4", "space_group": "P2/m", "property": "relaxed structure and formation energy", "method": {"name": "r²SCAN", "program": "our DFT code", "known_error": "On compounds of trivalent lanthanides with 4f in the core in our tests, it missed measured volumes by 1.5% and five formation enthalpies by 0.1 eV per atom on average. Its competing phases and elements may have used any of our builds. Put on one zero, their energies agreed within 0.13 meV per atom in nine of ten, but about one magnetic run in fifty ended in another state."}, "notes": ["A learned potential took the relaxation's first steps, and DFT finished it. No distortion of lower symmetry was looked for, except any that an order of spins or orbitals brings, so the crystal may be unstable against one.", "The hull is built from a list of measured and predicted phases of these elements, in the same method. Most of those were relaxed by a learned potential and then loosely by DFT, which in a few left the potential's cell as it was.", "A label such as K1 counts that element's sites, in the structure's order.", "The formation energy is relative to bcc K, hcp Tb (taken without spin, though weak 5d moments would lower that metal by about 20 meV per atom in r²SCAN with 4f frozen), hcp Tm (taken without spin, though weak 5d moments would lower that metal by about 25 meV per atom in r²SCAN with 4f frozen) and O₂ molecules.", "Our list of phases has no other structure of this formula, so none was compared.", "Tb and Tm are calculated as trivalent, with their 4f electrons held in the core, so those moments and levels are left out. Their PAW files are pslibrary's, regenerated with an added f projector that was set by agreement with VASP.", "The gap in r²SCAN is usually too narrow, unless a real 4f level lies inside it."], "structure": {"cell": {"a": 5.945, "b": 3.431, "c": 6.497, "beta": 107.75}, "sites": [["K", "1a", 0, 0, 0], ["K", "1e", 0.5, 0.5, 0], ["Tb", "1f", 0, 0.5, 0.5], ["Tm", "1g", 0.5, 0, 0.5], ["O", "2m", 0.2342, 0, 0.6861], ["O", "2n", 0.277, 0.5, 0.3154]], "relaxed_in": "r²SCAN", "before_relaxation": {"source": "a calculated one from the Alexandria database", "space_group": "P2/m", "cell": {"a": 6.001, "b": 3.464, "c": 6.566, "beta": 107.71}, "sites": [["K", "1a", 0, 0, 0], ["K", "1e", 0.5, 0.5, 0], ["Tb", "1f", 0, 0.5, 0.5], ["Tm", "1g", 0.5, 0, 0.5], ["O", "2m", 0.2332, 0, 0.6851], ["O", "2n", 0.2768, 0.5, 0.3162]]}}, "values": {"formation_energy_eV_per_atom": -3.054, "energy_above_hull_meV_per_atom": 4, "band_gap_eV": 4.47, "gap_is_direct": false, "least_direct_gap_eV": 4.51, "density_g_per_cm3": 6.18, "volume_Å3_per_atom": 15.78, "magnetic_order_without_4f_moments": "none", "dimensions_of_bonding": 3, "is_polar": false, "nearest_neighbours_Å": {"Tm–O": 2.26, "Tb–O": 2.31, "K–O": 2.76}, "neighbours": {"K1": "6 O (4 at 2.79 and 2 at 2.80 Å) [KO₆ octahedron, angles 76 to 104°]", "K2": "6 O at 2.76 Å [KO₆ octahedron, angles 75 to 105°]", "Tb": "6 O at 2.31 Å [TbO₆ octahedron, angles 82 to 98°]", "Tm": "6 O (2 at 2.26 and 4 at 2.27 Å) [TmO₆ octahedron, angles 82 to 98°]", "O1": "1 Tm at 2.26 Å, 2 Tb at 2.31 Å and 3 K (2 at 2.76 and 1 at 2.80 Å)", "O2": "2 Tm at 2.27 Å, 1 Tb at 2.31 Å and 3 K (1 at 2.76 and 2 at 2.79 Å)"}, "shortest_distances_of_other_pairs_Å": {"K–K": 3.43, "Tb–Tb": 3.43, "Tm–Tm": 3.43, "Tb–Tm": 3.43, "K–Tb": 3.67, "K–Tm": 3.67}, "lowest_mixture_of_other_formulas": [{"formula": "KTbO2", "space_group": "R-3m", "share_of_atoms": 0.5, "formation_energy_eV_per_atom": -3.01, "structure_is_by_analogy": true}, {"formula": "KTmO2", "space_group": "R-3m", "share_of_atoms": 0.5, "formation_energy_eV_per_atom": -3.105, "structure_is_from": "the Materials Project"}], "energy_above_that_mixture_meV_per_atom": 4}, "notes_on_the_results": {"notes": ["Through its 6 O, Tb shares edges with 2 Tb and 4 Tm. Through its 6 O, Tm shares edges with 4 Tb and 2 Tm. That count leaves out K.", "Holding 4f in the core leaves false steps in formation energy from one lanthanide to the next. In our tests against measurement, and relative to La₂O₃, the sesquioxides in plain r²SCAN are bound too weakly by 0.4 eV for each Pr, 0.25 for Nd and 0.1 for Sm, and too strongly by up to 0.1 for Tb to Er and 0.2 for Tm. Gd's and Lu's, with 4f in the valence, are 0.15 and 0.2 too weak on that scale. The steps are smaller in alloys. The energy above the hull mostly cancels these steps. A frozen 4f shell overstates the lanthanides' contraction. In our r²SCAN tests against measured cells, insulators' volumes were typically 2% too large with Pr or Nd and 1 to 2% too small with Dy to Tm, against 0.5% too large with Y, La or Lu. Tb's filled 4f level can really lie above the anions' bands, and narrow the gap greatly. Tb₂O₃'s measured optical gap is 3.8 eV (quoted by Gillen et al., arXiv:1208.0503), while in our test HSE06 gave 5.1 with Tb's 4f shell frozen. Tm's empty 4f level may really lie below the conduction band, and narrow the gap.", "No moments survive from a start with parallel spins.", "The band gap is indirect, from Γ to the zone-boundary point k = (0.5, 0.5, −0.5). The least direct gap lies at Γ. Here k is in the reciprocal axes of the conventional cell."]}, "run_times": {"relaxation_and_ground_state": ["The learned potential PET-OMat, first guess at the structure, which DFT may not use (8 atoms): 10 s on 4 vCPUs (AMD EPYC).", "Our DFT code, r²SCAN single point, 2 runs (8 atoms): 9 s (72 k-points, spin-polarised) and 14 s (300 k-points) on 4 vCPUs (Intel Xeon).", "Our DFT code, r²SCAN relaxation (8 atoms, 72 k-points, 5 steps): 18 s on 4 vCPUs (Intel Xeon).", "Our DFT code, r²SCAN single point with band energies, 2 runs (8 atoms, 72 k-points): 9 s (bands at 10 k-points) and 11 s (bands at 137 k-points) on 4 vCPUs (Intel Xeon).", "Together these used 4.7 vCPU-minutes."]}}